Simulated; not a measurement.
{"formula": "KI", "space_group": "Fm-3m", "property": "a first look at the phonon spectrum and its stability", "method": {"name": "harmonic phonons in a learned potential, starting from the crystal as relaxed in r²SCAN+rVV10", "program": "the learned potential PET-MAD", "settings": {"potential": "PET-MAD"}, "run_in": "PET-MAD", "by_quantity": ["standard entropy: PET-MAD, harmonic, on a structure that the potential relaxed and DFT didn't, at 298 K", "heat capacity: PET-MAD, harmonic, at constant volume, on a structure that the potential relaxed and DFT didn't, at 298 K", "highest phonon at Γ without LO–TO splitting: PET-MAD, harmonic, on a structure that the potential relaxed and DFT didn't"], "in_general": "The potential, and not DFT, relaxes the crystal. Force constants come from moving each atom in a supercell. A potential has no electric fields or spins, so the LO–TO splitting is missing. In PET-MAD, 14 of 217 non-magnetic crystals known at room temperature have imaginary modes, and nine in ten of the stable ones' entropies lie within 8% of measured ones (CRC Handbook; Robie and Hemingway, 1995). The potential gives the forces, and no DFT is run. Our own scripts relax the crystal, and find the force constants and frequencies at the calculated wavevectors. phonopy interpolates, and the scripts sum over its modes."}, "notes": ["Harmonic phonons in the learned potential PET-MAD, which learned r²SCAN, from moving each atom in a supercell at least 20 Å across. The potential itself relaxed the crystal, to 44.25 Å³ per atom, and every value here is for that structure, which DFT didn't relax. The potential has no electric fields, so a polar insulator's LO–TO splitting is missing, and the top of its spectrum may be too low.", "Dispersion: every mode's frequency in cm⁻¹ along three lines from Γ, in the reciprocal axes of the conventional cell, up to the wave that doubles the primitive cell. A point with * is interpolated."], "structure": {"cell": {"a": 7.006}, "sites": [["K", "4a", 0, 0, 0], ["I", "4b", 0.5, 0.5, 0.5]], "relaxed_in": "r²SCAN+rVV10", "starting_structure": "a measured one from the Crystallography Open Database"}, "values": {"has_no_imaginary_phonon_by_a_learned_potential": true, "lowest_optical_phonon_at_Γ_(negative_if_imaginary)_by_a_learned_potential_in_cm⁻¹": 102, "highest_phonon_at_Γ_without_the_LO_shift_by_a_learned_potential_in_cm⁻¹": 102, "lowest_phonon_among_the_waves_that_double_the_cell_(negative_if_imaginary)_by_a_learned_potential_in_cm⁻¹": 30, "most_imaginary_phonon_(negative_or_0_if_there_is_none)_by_a_learned_potential_in_cm⁻¹": 0, "top_of_the_phonon_spectrum_by_a_learned_potential_in_cm⁻¹": 136, "mean_phonon_frequency_by_a_learned_potential_in_cm⁻¹": 76, "ratio_of_the_lowest_phonon_gap's_upper_edge_to_its_lower_(1_if_there_is_no_gap)_by_a_learned_potential": 1.37, "zero-point_energy_by_a_learned_potential_in_meV_per_atom": 14.1, "vibrational_entropy_at_298_K_by_a_learned_potential_in_J/(K·mol_of_atoms)": 52.8, "harmonic_heat_capacity_at_298_K_by_a_learned_potential_in_J/(K·mol_of_atoms)": 24.6}, "notes_on_the_results": {"notes": ["Stability: no mode is imaginary at the wavevectors that were calculated, and the interpolation finds none between them, though it can miss a weak instability to a uniform strain.", "At Γ the optical modes are at 102 (×3) cm⁻¹. The whole spectrum's top is 136 cm⁻¹.", "On the zone's boundary, where a wave doubles the cell, the lowest mode at each point is 30 cm⁻¹ at X and 53 cm⁻¹ at L. The softest has 79% of its kinetic energy on I and 21% on K, and moves the atoms mostly across the wavevector.", "Branches, with each element's share of their kinetic energy: 3 from 0 to 67 cm⁻¹ (88% I, 12% K); 3 from 91 to 136 cm⁻¹ (88% K, 12% I). The gap between them is 24 cm⁻¹ wide, and the frequency of its upper edge is 1.37 times that of its lower edge.", "The mean frequency is 76 cm⁻¹. By element it is 98 for K and 53 for I. At 298 K the root-mean-square displacement along one axis is 0.185 Å for K and 0.180 Å for I.", "The zero-point energy is 14.1 meV per atom, and the vibrational free energy, with it, is −85 meV per atom at 298 K, −281 at 600 K and −600 at 1000 K. At 298 K the entropy is 52.8 and the heat capacity at constant volume 24.6 J/(K·mol of atoms), which is 99% of 3R. These leave out anharmonicity, thermal expansion and any part of the electrons or spins.", "Along (ζ, 0, 0), ζ = 0: 0 (×3), 102 (×3); ζ = 1/4*: 14 (×2), 35, 105 (×2), 112; ζ = 1/2: 23 (×2), 60, 105 (×2), 114; ζ = 3/4*: 29 (×2), 61, 104 (×2), 109; ζ = 1: 30 (×2), 50, 106 (×2), 109.", "Along (ζ, ζ, 0), ζ = 0: as above; ζ = 1/4*: 20, 33, 40, 97, 107, 125; ζ = 1/2: 35, 53, 63, 92, 107, 116; ζ = 3/4*: 42, 45, 51, 102, 108, 108; ζ = 1: 30 (×2), 50, 106 (×2), 109.", "Along (ζ, ζ, ζ), ζ = 0: as above; ζ = 1/8*: 18 (×2), 24, 102 (×2), 117; ζ = 1/4: 36 (×2), 45, 98 (×2), 135; ζ = 3/8*: 48 (×2), 60, 94 (×2), 133; ζ = 1/2: 53 (×2), 67, 92 (×2), 126."]}, "run_times": {"this_calculation": ["The learned potential PET-MAD, relaxation, and finite-displacement phonons in a supercell (128 atoms, 12 displacements): 18 s on 4 vCPUs (AMD EPYC).", "phonopy, phonon spectrum and thermal properties from given force constants (2 atoms): 1 s on 4 vCPUs (AMD EPYC).", "phonopy, phonon dispersion from given force constants (2 atoms): 1 s on 4 vCPUs (AMD EPYC).", "Together these used 80 vCPU-seconds."]}}